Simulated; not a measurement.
{"formula": "Ag2Al3", "space_group": "P1", "property": "Bader charges", "method": {"name": "r²SCAN, with Bader's analysis of the density", "program": "our DFT code", "known_error": "In our tests on over 100 crystals, our DFT code's and VASP's mean charges of an element differed by 0.01 e in the median, and by about 0.3 e at most, in perchlorates, where our DFT code's match a calculation with all the electrons."}, "notes": ["Sites are numbered by element in the order of the structure's list, and are given only where an element's atoms differ by 0.05 e or more.", "A Bader charge is not an oxidation state: in a salt it's usually smaller, and in an alloy it also counts how the atoms share the space.", "Our own script averages the atoms' charges, and gives any maximum of the density on a bond between two like atoms of a non-metal or metalloid to those atoms.", "Electrons between the atoms, as in an electride, count as an atom's unless the density has a maximum there."], "values": {"mean_charges_e": {"Ag": -0.71, "Al": 0.47}, "charges_of_unlike_sites_e": {"Ag1": -0.54, "Ag2": -0.86, "Ag3": -0.73, "Ag4": -0.72, "Al1": 0.39, "Al2": 0.51, "Al3": 0.63, "Al4": 0.46, "Al5": 0.36, "Al6": 0.49}, "mean_basin_volumes_Å3": {"Ag": 19.9, "Al": 14.1}}, "structure": {"cell": {"a": 4.903, "b": 4.926, "c": 7.57, "alpha": 84.26, "beta": 71.27, "gamma": 71.39}, "sites": [["Ag", "1a", 0, 0, 0], ["Ag", "1a", 0.1021, 0.4996, 0.7969], ["Ag", "1a", 0.3936, 0.0003, 0.2133], ["Ag", "1a", 0.8907, 0.5001, 0.2187], ["Al", "1a", 0.1964, -0.0001, 0.6076], ["Al", "1a", 0.2976, 0.5, 0.4051], ["Al", "1a", 0.4963, 0.5001, 0.0078], ["Al", "1a", 0.5977, -0.0003, 0.8058], ["Al", "1a", 0.6949, 0.5, 0.6105], ["Al", "1a", 0.7964, 1.0003, 0.4076]], "relaxed_in": "r²SCAN", "starting_structure": "a calculated one from the Alexandria database"}, "ground_state": {"method": "r²SCAN", "program": "our DFT code", "energy_above_hull_meV_per_atom": 48, "magnetic_order": "none"}, "notes_on_the_results": {"notes": ["The remaining notes are on the crystal's structure and ground state.", "The crystal's structure is within 0.1 Å of space group C2.", "Another structure of this formula, one from Alexandria in space group Immm, lies 25 meV per atom below the crystal."]}, "run_times": {"this_property": ["Our DFT code, r²SCAN single point with Bader charges (10 atoms, 594 k-points): 31 s on 16 vCPUs (Intel Xeon)."]}}